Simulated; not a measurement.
{"formula": "NaSrYH6", "space_group": "P3", "property": "relaxed structure and formation energy", "method": {"name": "r²SCAN", "program": "dft", "known_error": "On compounds other than oxides and halides in our tests, it missed measured formation enthalpies by 0.06 eV per atom and volumes by 1.6% on average. Its competing phases and elements may have used any of our builds. Put on one zero, their energies agreed within 0.13 meV per atom in nine of ten, but about one magnetic run in fifty ended in another state."}, "notes": ["A learned potential took the relaxation's first steps, and DFT finished it. No distortion of lower symmetry was looked for, except any that an order of spins or orbitals brings, so the crystal may be unstable against one.", "The hull is built from a list of measured and predicted phases of these elements, in the same method. Most of those were relaxed by a learned potential and then loosely by DFT, which in a few left the potential's cell as it was.", "In our tests the cohesive energies of 22 transition metals missed by 0.4 eV per atom on average, and a compound carries its elements' errors in proportion.", "The formation energy leaves out zero-point energy, which matters with so much hydrogen.", "A label such as H1 counts that element's sites, in the structure's order.", "The formation energy is relative to bcc Na, fcc Sr (ferromagnetic in r²SCAN, unlike the real metal; the moments lower that metal by about 8 meV per Sr atom), hcp Y (ferromagnetic in r²SCAN, unlike the real metal; the moments lower that metal by about 40 meV per Y atom) and H₂ molecules.", "Our list of phases has no other structure of this formula, so none was compared.", "The gap in r²SCAN is typically 20 to 30% too narrow, by our tests."], "structure": {"cell": {"a": 6.008, "c": 3.6}, "sites": [["Na", "1a", 0, 0, 0], ["Sr", "1b", "1/3", "2/3", 0.1901], ["Y", "1c", "2/3", "1/3", 0.6775], ["H", "3d", 0.0528, 0.6781, 0.6863], ["H", "3d", 0.4196, 0.1148, 0.176]], "relaxed_in": "r²SCAN", "before_relaxation": {"source": "a calculated one, made by putting other elements into a structure from the Materials Project or the Crystallography Open Database and relaxing it with the learned potential PET-OMat", "space_group": "P3", "cell": {"a": 5.984, "c": 3.636}, "sites": [["Na", "1a", 0, 0, 0], ["Sr", "1b", "1/3", "2/3", 0.2296], ["Y", "1c", "2/3", "1/3", 0.7192], ["H", "3d", 0.0546, 0.6743, 0.7271], ["H", "3d", 0.4173, 0.1175, 0.2187]]}}, "values": {"formation_energy_eV_per_atom": -0.603, "energy_above_hull_meV_per_atom": 0, "cohesive_energy_eV_per_atom": 2.94, "band_gap_eV": 3.51, "gap_is_direct": false, "least_direct_gap_eV": 4.13, "density_g_per_cm3": 3.03, "volume_Å3_per_atom": 12.51, "magnetic_order": "none", "dimensions_of_bonding": 3, "is_polar": true, "nearest_neighbours_Å": {"Y–H": 2.21, "Na–H": 2.34, "Sr–H": 2.47}, "neighbours": {"Na": "6 H (3 at 2.34 and 3 at 2.39 Å)", "Sr": "9 H (3 at 2.47, 3 at 2.48 and 3 at 2.50 Å) [SrH₉ tricapped trigonal prism]", "Y": "9 H (3 at 2.21, 3 at 2.28 and 3 at 2.29 Å)", "H1": "1 Y at 2.21 Å, 1 Na at 2.39 Å and 2 Sr at 2.48 and 2.50 Å", "H2": "2 Y at 2.28 and 2.29 Å, 1 Na at 2.34 Å and 1 Sr at 2.47 Å"}, "shortest_distances_of_other_pairs_Å": {"Na–Sr": 3.54, "Na–Na": 3.6, "Sr–Sr": 3.6, "Y–Y": 3.6, "Na–Y": 3.66, "Sr–Y": 3.89}, "lowest_mixture_of_other_formulas": [{"formula": "YH3", "space_group": "P6_3cm", "share_of_atoms": 0.444, "formation_energy_eV_per_atom": -0.714, "structure_is_from": "the Materials Project"}, {"formula": "SrH2", "space_group": "Pnma", "share_of_atoms": 0.333, "formation_energy_eV_per_atom": -0.661, "structure_is_from": "the Materials Project"}, {"formula": "NaH", "space_group": "Fm-3m", "share_of_atoms": 0.222, "formation_energy_eV_per_atom": -0.288, "structure_is_from": "the Materials Project"}], "energy_above_that_mixture_meV_per_atom": -1}, "notes_on_the_results": {"notes": ["Through its 6 H, Na shares edges with 3 Sr and 3 Y, and corners with 3 Sr and 3 Y. Through its 9 H, Sr shares faces with 2 Sr, edges with 3 Na and 6 Y, and corners with 3 Na. Through its 9 H, Y shares faces with 2 Y, edges with 3 Na and 6 Sr, and corners with 3 Na.", "No moments survive from a start with parallel spins.", "The band gap is indirect, from M to a point near k = (0.33, 0.33, 0.32). The least direct gap lies at a point near k = (0.25, 0.36, 0.25). Here k is in the reciprocal axes of the conventional cell."]}, "run_times": {"relaxation_and_ground_state": ["r²SCAN single point, 2 runs (9 atoms): 6 s (112 k-points, spin-polarised) and 14 s (360 k-points) on 4 vCPUs (Intel Xeon).", "r²SCAN relaxation (9 atoms, 112 k-points, 6 steps): 25 s on 4 vCPUs (AMD EPYC 7571).", "r²SCAN single point with band energies, 5 runs (9 atoms, 112 k-points): from 4 s (bands at 15 k-points) to 14 s (bands at 93 k-points) on 4 vCPUs, summing to 38 s.", "Together these used 5.5 vCPU-minutes."]}}